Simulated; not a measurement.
{"film": "amorphous In₂O₃", "defect": "a proton", "series": "Protons in whole cells of amorphous In–Ga–Zn oxides, from film to film", "method": "Plane-wave PAW DFT in our DFT code, at the one k-point (¼, ¼, ¼) and at the film's own fixed lattice. r²SCAN found the structures, with the middle of a smooth cutoff at 330 eV in the searches and then at 540 eV. HSE06, DD-PBE0 and HISS are single points at those structures, at 510 eV. DD-PBE0 has 1/ε∞ = 0.243 of exact exchange, by the film's calculated ε∞, and HISS is a double range-separated hybrid. An even number of electrons was relaxed without spin, and then tested for a lower magnetic state in r²SCAN, but not in the hybrids. \"HSE06, relaxed\" has each structure converged again in HSE06. The search alone was at the k-point (½, ½, ½). A site is named by the metals about its O in the perfect film. The proton was relaxed from three starts on every O, and from more on the lower ones, with no anneal of the film. The hydride was relaxed in holes throughout the cell, and again about the lowest. A minimum or a hop wasn't kept if its atoms that move over 0.5 Å are 20 or more, and form a chain across the cell, and so join their own images. A glass can relax for good when it's disturbed. So at low or limiting minima the defect was undone and the film relaxed, and any gain of over 0.05 eV was added back there, and at each minimum that is nearer to that film than to the first. That test can miss a gain, so a low site may still owe some of its depth to one. It can also find a gain that a form hadn't taken, which puts that form too high. H⁻ was also searched at a few single sites of the same cell, at (¼, ¼, ¼) and with its hops. The lowest of those forms count too where, after tests for a chain and for a gain, they lie clearly under the others in r²SCAN or in a hybrid's single point. At −1, H was also searched throughout the cell as a hydroxyl beside two electrons that metals trap, mostly by drawing two metals together as the O between them made way. That search was at (¼, ¼, ¼), and passed over any form whose undoing left the glass itself lower. Each such form has its own correction for images. It had no hops, so how fast it arises is unknown. Hops between those minima were then tried in rounds, the likeliest to carry the flow first, by nudged elastic bands or from guessed saddles, and each saddle was converged and relaxed down both sides. It gets the lesser of their gains, and lies no lower than either. A converged elastic band also joins its own ends, at its top, and a low one that failed to was run longer, with twice the images. A band can step over a narrow saddle or a gain, or pass through a minimum or a hop that spans the cell, and so may join its ends too low. The search paired only minima whose O lie within 3.5 Å in the perfect film, and tried at most two hops between two O. But the film can shift two O together, so a last stage also allowed pairs whose O lie further apart, and any hop that was guessed to be low. It tried those that were likely to lower the way across, in up to six rounds. The long-range barrier is the top of the lowest way that was found from a site to its own periodic image, over the cell's lowest site, without the zero-point energy. The diffusivity D is that of one defect in equilibrium on the whole periodic network, as the mean of three axes. The search aims at the lowest way in any direction, so D is often that of one channel, which repeats from cell to cell. Rates are from harmonic transition-state theory with quantum modes and no thermal expansion, times Skodje and Truhlar's tunnelling factor for a parabolic barrier. A prefactor is one saddle's rate divided by exp(−barrier/kT), so it includes the zero-point energy, which the barrier leaves out. Every method's rate has r²SCAN's prefactor, in which any other mode within 15 cm⁻¹ of zero counts as 15. The modes are the whole cell's, at the search's settings. A site's share of the time includes its vibrations' free energy, and a rate from the lowest site counts only for that site's share. Only the sites and saddles that matter most were converged at 540 eV, and have their own hybrids and modes. The rest keep the search's energies, moved as those moved on average, though a hybrid can reorder them by a few tenths of an eV. A linear fit of ours, of the hybrids' energies to interatomic distances, then picked any further minima of charge +1 that a hybrid might put under the lowest, and up to three of those were converged too. One was passed over if it lay in another relaxed film, or if its own or a neighbour's undoing showed a gain in r²SCAN, or by that fit one of over half its depth in a hybrid. No value is the fit's. It also picked saddles to converge, where their assumed heights made a hybrid's way across seem too low or too high. A step's free energy is never taken as lower than that of either end. Where unconverged minima more than halved D in that way, the weightiest were converged too. A missed hop would make D too low, and a missed deeper site too high. A real film also has rarer and deeper sites than one cell, and other defects that trap, so fewer defects should move more slowly there. A formation energy has the Fermi level at the same method's conduction edge, with the atoms at rest, counts O from ½O₂ and H from ½H₂, and has Kumagai and Oba's correction for a charge's images, as the mean over the cell's converged structures at that charge. The level is the Fermi level at which the lowest forms that were found at the two charges tie, wherever they lie in the cell. It's counted from that edge, so one in the gap is negative. D at the edge is for the Fermi level at the conduction edge, if the proton freely becomes the cell's lowest hydride or, where that was searched, its lowest hydroxyl beside two trapped electrons, which are assumed not to move. It counts H's own three modes in each. A hydride can in fact hop, which may raise it by several decades where the (+1/−1) level is in the gap, while a lower form at −1 would lower it. In, Ga and Zn count as bonded to O within 2.65, 2.35 and 2.5 Å, and to H within 2.45, 2.2 and 2.25. A bond to O is broken or made if it passes that by 0.15 Å on both sides.", "film's_making": "The film is modelled by 7 cubic, periodic and stoichiometric cells of 180 atoms, with no surface and no hydrogen of their own. A learned potential cooled each from a melt, at 30 K/ps from 1,900 to 700 K, at no pressure. Most compositions were cooled more slowly, but those like this one then tend to crystallise. 5 more of this film's cells were dropped for beginning to crystallise. r²SCAN relaxed the cells to zero pressure, though a cube keeps a shear stress of about 1 GPa, and aged them: it put a vacancy (neutral, and +2) or a proton at each O, or a hydride beside each metal atom, relaxed, undid that and relaxed again, and kept any form that was over 0.04 eV lower with no O–O or metal–metal bond. A wider search can still find lower ones. A sputtered or ALD film isn't made so, and its structure may differ.", "known_errors": "In six cells of different compositions, r²SCAN's search went on with more starts at every O and about 70% more hops, but within its limits on which minima it pairs. That moved the barrier by at most 0.04 eV (3%), and D at 300 °C by at most 0.4 of a decade. An anneal by a learned potential, of 32 ps at up to 900 K, then led to a deeper site in two, by 0.12 and 0.18 eV (9 and 15% of the barrier, and about a decade in D), or in all six, by up to 0.5, if changes that span the cell count. In 14 cells the lowest site and the two weightiest saddles were converged again in a cell eight times as large, in r²SCAN at the lower cutoff and with no new search. The heights of 27 saddles moved by 0.12 eV (root mean square; 9% of the mean barrier), and by up to 0.3, while 1 didn't converge. None of those cells was of lowered density. Some of a site's depth in a hybrid may be a gain of the film's that r²SCAN lacks. The remaining tests were of single hops in such films. At the full cutoff and with opposite finite differences, 12 hops' r²SCAN prefactors moved by 0.08 of a decade (root mean square; 20%), but the harmonic approximation itself wasn't tested. At the same structures, 31 r²SCAN barriers differed in VASP by 0.05 eV (root mean square; 6%). Against the RPA at the same structures, 36 barriers of defects with H were on average 12% lower in r²SCAN, and 7 to 8% in HSE06 and DD-PBE0, while HISS's scattered by 12%. For 24 of bare vacancies, the root mean square difference was 5% in HSE06 and DD-PBE0, 10% in r²SCAN and 14% in HISS.", "lab_check": "For H⁺ in crystalline In₂O₃, HSE06's diffusivity at 450 °C was 6 times the measured one, within our bar of 30 times, but its activation energy was 44% (0.21 eV) too high, which misses our bar of 25%. In amorphous InGaZnO₄, HSE06's diffusivity (a geometric mean of eight cells) was off from four measured ones by a factor of 12 (from the logarithms' root mean square), within the bar of 30, being about 12 times too low at 100 °C and 19 times too high at 400. Its activation energy was 54% (0.44 eV) over the slope through those four, which misses the bar of 25%, and the other methods' were 46 to 68% over. The search was widened after the first comparison, in which HSE06 had a factor of 14 and 61%. The four are from one study, by way of a later paper's figure, of films rich in H whose ratio we took to be 1:1:1, and don't lie on one line: deuterium's slope up to 200 °C is 0.89 eV, and H's from 300 °C is 1.29. In crystalline ZnO, where we set no bar as measured slopes disagree, HSE06's diffusivity at 300 °C was about 85 times two measured ones, which traps may lower. Models of films' anneals and transistors' drift that were built on like calculations have missed their tests against measurements.", "cell": {"name": "cell 3", "atoms": "In72 O108", "side_Å": 13.46, "film's_density_g/cm³": 6.77, "defects_per_cm³": "4e+20"}, "search": "480 relaxations and 367 tried hops (7 of them in the last stage) gave 296 minima and 296 saddles that were kept. Of those, 7 sites and 19 tops were converged at 540 eV and kept, which in r²SCAN at 300 °C have 96% of the defect's time and 80% of the resistance. The main ones are given.", "lowest_sites": [{"site": "O 109 (In3)", "hydrogen": [{"nearest_O_Å": 0.996, "next_O_Å": 1.71, "between_those_O_Å": 2.68, "nearest_O's_metals": "In at 2.20 Å (5 O), In at 2.21 Å (5 O), In at 2.62 Å (6 O)", "Bader_charge_e": 0.61}], "film's_change": {"furthest_move": "In by 0.22 Å"}, "over_the_lowest_eV": {"r²SCAN": 0.0, "HSE06": 0.0, "DD-PBE0": 0.0, "HISS": 0.1, "HSE06, relaxed": 0.0}, "share_of_the_defect's_time_in_r²SCAN": {"100 °C": "65%", "400 °C": "27%"}}, {"site": "O 173 (In3)", "hydrogen": [{"nearest_O_Å": 0.993, "next_O_Å": 1.67, "between_those_O_Å": 2.66, "nearest_O's_metals": "In at 2.10 Å (5 O), In at 2.11 Å (6 O)", "Bader_charge_e": 0.61}], "film's_change": {"furthest_move": "O by 0.66 Å", "move_over_0.5_Å": "1 O", "bonds_broken": "1 In–O", "bonds_made": "1 In–O"}, "over_the_lowest_eV": {"r²SCAN": 0.08, "HSE06": 0.0, "DD-PBE0": 0.01, "HISS": 0.0, "HSE06, relaxed": 0.01}, "share_of_the_defect's_time_in_r²SCAN": {"100 °C": "4%", "400 °C": "6%"}}], "lowest_way_across_in_r²SCAN": {"steps": 17, "sites": "O 133 (In3), O 73 (In4), O 162 (In4), O 124 (In4), O 131 (In3), O 123 (In3), O 89 (In3), O 174 (In4), O 133 (In3)"}, "limiting_steps": [{"step": "the proton turns on its O", "top": "a saddle", "sites": ["In3"], "H_moves_Å": 2.9, "film's_change": {"furthest_move": "O by 1.02 Å", "move_over_0.5_Å": "1 O", "bonds_made": "1 In–O"}, "hydrogen": [{"nearest_O_Å": 0.967, "next_O_Å": 2.12, "between_those_O_Å": 2.84, "nearest_O's_metals": "In at 2.10 Å (6 O), In at 2.14 Å (6 O)", "Bader_charge_e": 0.52}], "atoms_within_3.5_Å_of_the_moving_H_xyz": "H 0.00 0.00 0.00; O -0.25 -0.03 0.93; O -1.19 0.35 -1.72; In -2.13 0.76 0.28; In 2.08 0.03 -1.18; In 0.35 -1.98 1.47; O 2.19 -1.24 0.46; O -0.89 2.59 0.35; O 2.43 1.62 0.47; O -0.75 -2.97 0.00; O 1.21 -0.76 -2.82; In -0.87 -1.38 -2.92; O -3.12 -0.97 0.72; In 0.46 3.13 -1.19; O 1.85 1.95 -2.11", "imaginary_wavenumber_cm⁻¹": 206, "over_the_lowest_site_eV": {"r²SCAN": 1.17, "HSE06": 1.11, "DD-PBE0": 1.11, "HISS": 1.15, "HSE06, relaxed": 1.1}, "prefactor_from_r²SCAN's_lowest_site_THz": {"100 °C": 4.7, "200 °C": 5.3, "300 °C": 5.9, "400 °C": 6.3}, "share_of_the_network's_resistance_in_r²SCAN": {"100 °C": "32%", "400 °C": "35%"}}, {"step": "the proton turns on its O", "top": "a saddle", "sites": ["In3"], "H_moves_Å": 1.04, "film's_change": {"furthest_move": "O by 0.36 Å"}, "hydrogen": [{"nearest_O_Å": 0.987, "next_O_Å": 1.77, "between_those_O_Å": 2.6, "nearest_O's_metals": "In at 2.16 Å (4 O), In at 2.31 Å (6 O), In at 2.35 Å (5 O)", "Bader_charge_e": 0.57}], "atoms_within_3.5_Å_of_the_moving_H_xyz": "H 0.00 0.00 0.00; O 0.04 0.22 -0.96; O 0.49 0.68 1.56; In -0.57 2.12 0.22; In 1.59 -1.27 -0.88; O 0.32 -2.29 0.43; In -0.14 -1.11 2.44; In -2.18 -0.16 -1.63; O -2.54 1.17 -0.02; O -1.47 -2.04 -1.89; O -2.28 -0.98 2.09; O 1.50 2.98 0.63; O 3.32 -0.86 0.13", "imaginary_wavenumber_cm⁻¹": 100, "over_the_lowest_site_eV": {"r²SCAN": 1.19, "HSE06": 1.13, "DD-PBE0": 1.14, "HISS": 1.17, "HSE06, relaxed": 1.12}, "prefactor_from_r²SCAN's_lowest_site_THz": {"100 °C": 6.3, "200 °C": 7.1, "300 °C": 7.7, "400 °C": 8.1}, "share_of_the_network's_resistance_in_r²SCAN": {"100 °C": "36%", "400 °C": "14%"}}, {"step": "the proton moves to another O", "top": "a saddle", "sites": ["In3", "In4"], "H_moves_Å": 0.76, "film's_change": {"furthest_move": "O by 0.38 Å"}, "hydrogen": [{"nearest_O_Å": 1.144, "next_O_Å": 1.28, "between_those_O_Å": 2.41, "nearest_O's_metals": "In at 2.10 Å (4 O), In at 2.26 Å (6 O), In at 2.32 Å (5 O)", "Bader_charge_e": 0.59}], "atoms_within_3.5_Å_of_the_moving_H_xyz": "H 0.00 0.00 0.00; O -0.27 -0.01 -1.11; O 0.18 0.27 1.24; In -1.05 1.85 -0.08; In 1.04 -1.64 -1.19; In -0.56 -1.49 2.12; O -0.09 -2.69 0.20; O 1.06 2.64 0.36; In 1.89 1.41 1.88; O -2.94 0.84 -0.30; In -2.42 -0.53 -1.83; O 2.86 -1.34 -0.23; O -2.65 -1.45 1.62", "over_the_lowest_site_eV": {"r²SCAN": 1.2, "HSE06": 1.17, "DD-PBE0": 1.18, "HISS": 1.26, "HSE06, relaxed": 1.16}, "share_of_the_network's_resistance_in_r²SCAN": {"100 °C": "9%", "400 °C": "4%"}}, {"step": "the proton moves to another O", "top": "a saddle", "sites": ["In3", "In4"], "H_moves_Å": 2.41, "film's_change": {"furthest_move": "In by 0.56 Å", "move_over_0.5_Å": "1 In", "bonds_broken": "2 In–O", "bonds_made": "1 In–O"}, "hydrogen": [{"nearest_O_Å": 1.175, "next_O_Å": 1.26, "between_those_O_Å": 2.4, "nearest_O's_metals": "In at 2.10 Å (6 O), In at 2.25 Å (6 O), In at 2.44 Å (5 O)", "Bader_charge_e": 0.6}], "atoms_within_3.5_Å_of_the_moving_H_xyz": "H 0.00 0.00 0.00; O 0.98 -0.59 -0.26; O -1.19 0.26 0.31; In -1.17 -1.62 -0.75; In 1.65 0.13 1.59; O 1.73 1.95 0.39; O -0.09 -0.14 2.83; O -0.44 1.57 -2.49; In -2.45 1.58 -0.63; In 1.47 1.98 -1.70; O 0.10 -3.24 -0.54; In -1.95 0.69 2.59; In 2.02 -2.48 -0.91; O -1.59 -1.14 -2.69; In 0.40 3.26 1.21", "imaginary_wavenumber_cm⁻¹": 816, "over_the_lowest_site_eV": {"r²SCAN": 1.42, "HSE06": 1.41, "DD-PBE0": 1.42, "HISS": 1.55, "HSE06, relaxed": 1.42}, "prefactor_from_r²SCAN's_lowest_site_THz": {"100 °C": 1600.0, "200 °C": 690.0, "300 °C": 410.0, "400 °C": 290.0}, "share_of_the_network's_resistance_in_r²SCAN": {"100 °C": "2%", "400 °C": "6%"}, "sets_the_barrier_in": ["HISS"]}, {"step": "the proton moves to another O", "top": "a saddle", "sites": ["In4", "In3"], "H_moves_Å": 2.69, "film's_change": {"furthest_move": "O by 0.35 Å"}, "hydrogen": [{"nearest_O_Å": 1.226, "next_O_Å": 1.29, "between_those_O_Å": 2.45, "nearest_O's_metals": "In at 2.11 Å (6 O), In at 2.17 Å (6 O), In at 2.38 Å (6 O)", "Bader_charge_e": 0.59}], "atoms_within_3.5_Å_of_the_moving_H_xyz": "H 0.00 0.00 0.00; O 0.54 0.51 -0.97; O -0.25 -0.96 0.81; In 1.33 -1.49 -0.71; In -1.19 1.36 -1.84; O -2.32 -0.31 -1.46; O -1.82 2.08 0.26; O 2.64 -0.57 0.93; In 1.23 -1.17 2.37; O 0.42 2.29 1.78; In -1.31 1.37 2.42; O 0.17 -2.24 -2.27; O -2.74 -0.09 1.99; In -1.76 -1.89 2.31; O 2.98 -0.59 -1.73", "imaginary_wavenumber_cm⁻¹": 1292, "over_the_lowest_site_eV": {"r²SCAN": 1.37, "HSE06": 1.5, "DD-PBE0": 1.49, "HISS": 1.75, "HSE06, relaxed": 1.5}, "prefactor_from_r²SCAN's_lowest_site_THz": {"100 °C": 22000.0, "200 °C": 5300.0, "300 °C": 2500.0, "400 °C": 1500.0}, "share_of_the_network's_resistance_in_r²SCAN": {"100 °C": "3%", "400 °C": "2%"}, "sets_the_barrier_in": ["r²SCAN"]}, {"step": "the proton moves to another O", "top": "a saddle", "sites": ["In3", "In3"], "H_moves_Å": 2.12, "film's_change": {"furthest_move": "In by 0.26 Å"}, "hydrogen": [{"nearest_O_Å": 1.185, "next_O_Å": 1.32, "between_those_O_Å": 2.43, "nearest_O's_metals": "In at 2.13 Å (5 O), In at 2.29 Å (5 O), In at 2.38 Å (5 O)", "Bader_charge_e": 0.59}], "atoms_within_3.5_Å_of_the_moving_H_xyz": "H 0.00 0.00 0.00; O -1.07 0.44 0.26; O 1.28 0.18 -0.30; In 0.32 1.88 -1.02; In -0.70 0.36 2.36; O 0.29 -1.57 2.26; O 0.70 -2.63 -0.61; In -1.31 -2.35 -1.13; O -0.88 1.19 -2.60; O 1.33 0.92 2.69; In 2.27 -0.86 2.20; In -3.25 0.67 -0.41; In 3.23 -0.51 -0.90; O -2.77 -0.95 -1.74; O -0.26 3.40 0.38", "imaginary_wavenumber_cm⁻¹": 1166, "over_the_lowest_site_eV": {"r²SCAN": 1.4, "HSE06": 1.41, "DD-PBE0": 1.41, "HISS": 1.56, "HSE06, relaxed": 1.41}, "prefactor_from_r²SCAN's_lowest_site_THz": {"100 °C": 3500.0, "200 °C": 1200.0, "300 °C": 640.0, "400 °C": 430.0}, "share_of_the_network's_resistance_in_r²SCAN": {"100 °C": "0%", "400 °C": "0%"}, "sets_the_barrier_in": ["HSE06", "DD-PBE0", "HSE06, relaxed"]}], "long-range_barrier_eV": {"r²SCAN": 1.37, "HSE06": 1.41, "DD-PBE0": 1.42, "HISS": 1.55, "HSE06, relaxed": 1.41}, "its_range_across_methods": {"eV": 0.19, "percent_of_their_mean": 13}, "that_barrier_plus_the_lowest_site's_formation_energy_eV": {"r²SCAN": -0.5, "HSE06": -0.34, "DD-PBE0": -0.06, "HISS": 0.04, "HSE06, relaxed": -0.3}, "level_(+1/−1)_between_the_lowest_forms,_with_H⁻_alone_at_−1,_from_the_conduction_edge_eV": {"r²SCAN": 1.57, "HSE06": 1.45, "DD-PBE0": 1.17, "HISS": 1.1, "HSE06, relaxed": 1.41}, "that_level_with_the_lower_of_H⁻_and_a_hydroxyl_beside_two_trapped_electrons_eV": {"r²SCAN": 0.8, "HSE06": 0.68, "DD-PBE0": 0.41, "HISS": 0.45, "HSE06, relaxed": 0.64}, "methods_agree_on_that_one's_sign": true, "note_on_it": "In r²SCAN it rests on a shallow trap, whose electrons the band may take in a larger cell.", "diffusivity": {"100 °C": {"log10_of_D_in_cm²/s": {"r²SCAN": -18.0, "HSE06": -18.2, "DD-PBE0": -18.2, "HISS": -19.5, "HSE06, relaxed": -18.2}, "range_in_decades": 1.4, "log10_of_D_at_the_edge": "the same", "proton's_over_deuteron's_in_r²SCAN": 1.3}, "200 °C": {"log10_of_D_in_cm²/s": {"r²SCAN": -14.7, "HSE06": -14.7, "DD-PBE0": -14.7, "HISS": -15.6, "HSE06, relaxed": -14.7}, "range_in_decades": 0.9, "log10_of_D_at_the_edge": "the same", "proton's_over_deuteron's_in_r²SCAN": 1.2}, "300 °C": {"log10_of_D_in_cm²/s": {"r²SCAN": -12.6, "HSE06": -12.5, "DD-PBE0": -12.5, "HISS": -13.1, "HSE06, relaxed": -12.5}, "range_in_decades": 0.6, "log10_of_D_at_the_edge": "the same", "proton's_over_deuteron's_in_r²SCAN": 1.2}, "400 °C": {"log10_of_D_in_cm²/s": {"r²SCAN": -11.0, "HSE06": -10.9, "DD-PBE0": -10.9, "HISS": -11.3, "HSE06, relaxed": -10.9}, "range_in_decades": 0.4, "log10_of_D_at_the_edge": "the same", "proton's_over_deuteron's_in_r²SCAN": 1.2}}, "Arrhenius_fit_of_D": {"activation_energy_eV": {"r²SCAN": 1.16, "HSE06": 1.21, "DD-PBE0": 1.21, "HISS": 1.36, "HSE06, relaxed": 1.21}, "log10_of_D0_in_cm²/s": {"r²SCAN": -2.4, "HSE06": -1.8, "DD-PBE0": -1.8, "HISS": -1.1, "HSE06, relaxed": -1.8}}, "notes": ["The defect was undone at 55 minima of charge +1, and the film gained under 0.05 eV at each.", "At 1 of these sites and saddles the modes failed, or didn't suit a minimum or a saddle, so the others' stand in."], "run_times": ["rough r²SCAN relaxations of a search, in our DFT code, 39 runs (180 atoms): 46 to 225 s each on 4 vCPUs (AMD EPYC, Intel Xeon).", "rough r²SCAN searches for saddles, from guesses or nudged elastic bands, with their descents, in our DFT code, 120 runs (181 atoms): 866 to 5,260 s each on 4 vCPUs (AMD EPYC, Intel Xeon).", "rough r²SCAN searches for saddles, from guesses or nudged elastic bands, with their descents, in our DFT code, 7 runs (181 atoms): 242 to 720 s each on 8 vCPUs (AMD EPYC, Intel Xeon).", "rough r²SCAN relaxations of a search, in our DFT code, 22 runs (180 atoms): 25 to 117 s each on 8 vCPUs (AMD EPYC, Intel Xeon).", "r²SCAN relaxation and single point, in our DFT code, 7 runs (181 atoms): 12 to 24 s each on one H200.", "single points in HSE06, DD-PBE0, HISS, with the search for lower states, in our DFT code, 19 runs (181 atoms): 38 to 65 s each on one H200.", "HSE06 relaxation and single point, in our DFT code, 7 runs (181 atoms): 22 to 31 s each on one H200.", "the whole cell's rough r²SCAN force constants, by finite differences, in our DFT code, 19 runs (181 atoms): 153 to 225 s each on one H200.", "r²SCAN saddle search and single point, in our DFT code, 12 runs (181 atoms): 13 to 23 s each on one H200.", "HSE06 saddle search and single point, in our DFT code, 12 runs (181 atoms): 30 to 46 s each on one H200.", "the molecule H₂ in each method, in our DFT code (2 atoms): 69 s on one H200.", "r²SCAN saddle search and single point, in our DFT code, 7 runs (181 atoms): 255 to 320 s each on 8 vCPUs (AMD EPYC).", "single points in HSE06, DD-PBE0, HISS, with the search for lower states, in our DFT code, 7 runs (181 atoms): 42 to 47 s each on one H100.", "HSE06 saddle search and single point, in our DFT code, 7 runs (181 atoms): 33 to 43 s each on one H100.", "the whole cell's rough r²SCAN force constants, by finite differences, in our DFT code, 7 runs (181 atoms): 161 to 182 s each on one H100."]}